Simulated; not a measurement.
{"formula": "RbBa4Sb3O", "space_group": "I4/mcm", "property": "infrared spectrum", "method": {"name": "r²SCAN+rVV10, from the harmonic vibrations at Γ and the Born charges, with the response to a field in r²SCAN", "program": "dft", "known_error": "In our tests of r²SCAN on 200 measured infrared and Raman lines of 41 crystals, half of the frequencies were within 1.6% and nine in ten within 7%, soft ones worst, but no intensity was compared with a measurement."}, "notes": ["By symmetry, the optical modes are 3A1g + 2B1g + 4B2g + 6Eg, seen in Raman spectra alone; 5A2u + 8Eu, seen in infrared spectra alone; and 2A1u + 3A2g + 3B1u + B2u, seen in neither.", "Only a few kinds of bond are examined in naming a mode's motion, so it may also stretch others.", "The lines are at their harmonic, transverse frequencies. Stability away from Γ wasn't calculated. Intensities are areas, averaged over directions and for a mole of the formula as it's written. A relative one has the largest as 100, and is null where symmetry forbids the line. Brackets give the direction of the field that is absorbed. Only the main shares of the kinetic energy are given.", "The values leave out spin–orbit coupling.", "The remaining notes are on the crystal's structure and ground state.", "Without spin–orbit coupling, a narrow gap in r²SCAN+rVV10 of a compound of Sb, Te, Hg or Tl can be too wide as well as too narrow."], "caution": "Some of these results are doubtful; see the notes after them.", "values": {"infrared_active_lines": 13, "strongest_line_cm-1": 268, "its_intensity_km_per_mol": 1142, "total_intensity_km_per_mol": 2971, "highest_polar_longitudinal_frequency_cm-1": 325, "lines": [{"frequency_cm-1": 42, "symmetry": "A1u", "relative_intensity": null, "raman_active": false, "kinetic_energy": "Rb 91%"}, {"frequency_cm-1": 48, "symmetry": "Eg", "relative_intensity": null, "raman_active": true, "kinetic_energy": "Ba 87%"}, {"frequency_cm-1": 49, "symmetry": "A2u (∥ c)", "relative_intensity": 4, "raman_active": false, "kinetic_energy": "Rb 84%"}, {"frequency_cm-1": 49, "symmetry": "Eu (⊥ c)", "relative_intensity": 0, "raman_active": false, "kinetic_energy": "Sb 52%, Ba 35%"}, {"frequency_cm-1": 54, "symmetry": "B1u", "relative_intensity": null, "raman_active": false, "kinetic_energy": "Sb 51%, Ba 49%"}, {"frequency_cm-1": 57, "symmetry": "B2u", "relative_intensity": null, "raman_active": false, "kinetic_energy": "Ba 100%"}, {"frequency_cm-1": 59, "symmetry": "Eu (⊥ c)", "relative_intensity": 6, "raman_active": false, "kinetic_energy": "Sb 46%, Ba 40%"}, {"frequency_cm-1": 59, "symmetry": "A2g", "relative_intensity": null, "raman_active": false, "kinetic_energy": "Ba 57%, Sb 43%"}, {"frequency_cm-1": 62, "symmetry": "B1g", "relative_intensity": null, "raman_active": true, "kinetic_energy": "Ba 91%"}, {"frequency_cm-1": 65, "symmetry": "B2g", "relative_intensity": null, "raman_active": true, "kinetic_energy": "Ba 97%"}, {"frequency_cm-1": 69, "symmetry": "A2g", "relative_intensity": null, "raman_active": false, "kinetic_energy": "Sb 83%, Ba 17%"}, {"frequency_cm-1": 71, "symmetry": "Eg", "relative_intensity": null, "raman_active": true, "kinetic_energy": "Ba 95%"}, {"frequency_cm-1": 74, "symmetry": "A2u (∥ c)", "relative_intensity": 4, "raman_active": false, "kinetic_energy": "Sb 74%, Ba 22%"}, {"frequency_cm-1": 79, "symmetry": "Eu (⊥ c)", "relative_intensity": 0, "raman_active": false, "kinetic_energy": "Ba 41%, Rb 37%, Sb 22%"}, {"frequency_cm-1": 80, "symmetry": "A2u (∥ c)", "relative_intensity": 0, "raman_active": false, "kinetic_energy": "Ba 60%, Sb 34%"}, {"frequency_cm-1": 81, "symmetry": "A2g", "relative_intensity": null, "raman_active": false, "kinetic_energy": "Sb 74%, Ba 26%"}, {"frequency_cm-1": 83, "symmetry": "Eg", "relative_intensity": null, "raman_active": true, "kinetic_energy": "Sb 87%"}, {"frequency_cm-1": 83, "symmetry": "Eu (⊥ c)", "relative_intensity": 14, "raman_active": false, "kinetic_energy": "Sb 56%, Ba 37%"}, {"frequency_cm-1": 89, "symmetry": "B1g", "relative_intensity": null, "raman_active": true, "kinetic_energy": "Sb 91%"}, {"frequency_cm-1": 93, "symmetry": "Eg", "relative_intensity": null, "raman_active": true, "kinetic_energy": "Sb 89%"}, {"frequency_cm-1": 95, "symmetry": "Eu (⊥ c)", "relative_intensity": 21, "raman_active": false, "kinetic_energy": "Ba 39%, Sb 37%, Rb 24%"}, {"frequency_cm-1": 99, "symmetry": "A1u", "relative_intensity": null, "raman_active": false, "kinetic_energy": "Ba 91%"}, {"frequency_cm-1": 100, "symmetry": "Eg", "relative_intensity": null, "raman_active": true, "kinetic_energy": "Ba 90%"}, {"frequency_cm-1": 106, "symmetry": "Eu (⊥ c)", "relative_intensity": 0, "raman_active": false, "kinetic_energy": "Rb 54%, Ba 39%"}, {"frequency_cm-1": 108, "symmetry": "A2u (∥ c)", "relative_intensity": 20, "raman_active": false, "kinetic_energy": "Ba 54%, Sb 45%"}, {"frequency_cm-1": 110, "symmetry": "B1u", "relative_intensity": null, "raman_active": false, "kinetic_energy": "Ba 51%, Sb 49%"}, {"frequency_cm-1": 111, "symmetry": "A1g", "relative_intensity": null, "raman_active": true, "kinetic_energy": "Ba 98%"}, {"frequency_cm-1": 118, "symmetry": "Eu (⊥ c)", "relative_intensity": 6, "raman_active": false, "kinetic_energy": "Sb 44%, Rb 43%"}, {"frequency_cm-1": 120, "symmetry": "B2g", "relative_intensity": null, "raman_active": true, "kinetic_energy": "Ba 98%"}, {"frequency_cm-1": 130, "symmetry": "A1g", "relative_intensity": null, "raman_active": true, "kinetic_energy": "Ba 100%"}, {"frequency_cm-1": 135, "symmetry": "B1u", "relative_intensity": null, "raman_active": false, "kinetic_energy": "Ba 100%"}, {"frequency_cm-1": 167, "symmetry": "A1g", "relative_intensity": null, "raman_active": true, "kinetic_energy": "Sb 98%"}, {"frequency_cm-1": 167, "symmetry": "B2g", "relative_intensity": null, "raman_active": true, "kinetic_energy": "Sb 97%"}, {"frequency_cm-1": 268, "symmetry": "Eu (⊥ c)", "relative_intensity": 100, "raman_active": false, "kinetic_energy": "O 96%", "motion": "stretches Ba–O"}, {"frequency_cm-1": 272, "symmetry": "Eg", "relative_intensity": null, "raman_active": true, "kinetic_energy": "O 94%", "motion": "stretches Ba–O"}, {"frequency_cm-1": 287, "symmetry": "A2u (∥ c)", "relative_intensity": 84, "raman_active": false, "kinetic_energy": "O 96%", "motion": "stretches Ba–O"}, {"frequency_cm-1": 296, "symmetry": "B2g", "relative_intensity": null, "raman_active": true, "kinetic_energy": "O 98%", "motion": "stretches Ba–O"}]}, "structure": {"cell": {"a": 8.954, "c": 16.461}, "sites": [["Rb", "4c", 0, 0, 0], ["Ba", "16l", 0.1577, 0.6577, 0.1549], ["Sb", "4a", 0, 0, 0.25], ["Sb", "8h", 0.3863, 0.8863, 0], ["O", "4b", 0, 0.5, 0.25]], "relaxed_in": "r²SCAN+rVV10", "starting_structure": "a calculated one from the Materials Project"}, "ground_state": {"method": "r²SCAN+rVV10", "program": "dft", "energy_above_hull_meV_per_atom": 0, "magnetic_order": "none"}, "notes_on_the_results": {"notes": ["The second strongest line, at 287 cm⁻¹, is 84% as strong as the strongest, so a small error could make them change places.", "The Born charges, as means over directions and each element's atoms, are 1.02 for Rb, 2.44 for Ba, −2.51 for Sb and −3.23 for O. A line's dipole needn't follow from the mean Born charges, since their principal values run from 1.99 to 2.96 for Ba and from −3.23 to −2.10 for Sb."]}, "run_times": {"this_property": ["r²SCAN+rVV10 finite-difference Γ-point phonons with their ground state (18 atoms, 32 k-points): 2.2 min on 16 vCPUs (Intel Xeon).", "r²SCAN DFPT permittivity and Born charges with their ground state (18 atoms, 32 k-points, further k-points of its own for the field's response): 28 s on 16 vCPUs (AMD EPYC).", "Together these used 43 vCPU-minutes."]}}